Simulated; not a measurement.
{"material": "amorphous Al₇₄Zr₁₆Nb₁₀ oxide", "family": "amorphous high-κ oxides", "design": {"base": "Al", "second": "Zr", "second_percent": 16, "third": "Nb", "third_percent": 10, "fourth": null, "fourth_percent": 0, "nitrogen": 0}, "nominal_atomic_percent": {"Al": 27.61, "Nb": 3.73, "O": 62.69, "Zr": 5.97}, "method": "One cell of this glass, which learned potentials quenched from the melt and DFT then relaxed. One cell's values scatter about the glass's. Springs kept the hot anions from pairing. So fast a quench leaves more disorder than a real glass has, and the composition may really crystallise or unmix. VASP then calculated the cells in r²SCAN+rVV10 at one k-point, without spin. A cell counts as relaxed if no force is over 0.15 eV/Å. A learned potential proposes how the ions follow a strain or a field, and directions in which it slides are pinned. That can leave one cell's modulus a fifth too high. The moduli are Voigt's averages, an upper bound. Neighbours are counted within 1.32 times the cation's usual distance to its three nearest anions, and their means are over the cations. The mean bond length averages each kind of bond's median. The formation energy is from the elements' crystals and molecules, whose runs had their own cutoff and k-meshes, with no correction. The electrons' responses are plain r²SCAN's. The spectrum is of independent electrons on a finer mesh, with the empty bands raised by HSE06's shift. Tauc's line is fitted where α is 30,000 to 200,000 per cm, and no gap is given where it ends well below the cells' lowest transitions. The index is at 633 nm, from ε∞ in a finite field, with that spectrum's dispersion.", "check_against_measurements": {"summary": "Against measurements on dense films and bulk glasses of oxides and oxynitrides, this method's mean error, and its root-mean-square error in a change, were: density 1% low and 5% (45 cases); Young's modulus 18% low and 21% (29 cases); index 1% high and 3% (34 cases); dielectric constant κ 3% low and 37% (76 cases); Tauc gap 13% low and 23% (31 cases, and 1 with no value). Over amorphous materials of all sorts, they were 1% high and 2% for 50 bond lengths, and 1% high and 13% for 53 coordination numbers. No formation energy or thermal conductivity was compared.", "properties": {"density": {"bar": "met", "least_change_taken_as_resolved": "12%"}, "Young's modulus": {"bar": "missed, with an error in a change of 21% (23% among films), against a bar of 11% and 64% for predicting no change", "least_change_taken_as_resolved": "26%"}, "refractive index": {"bar": "missed, with an error in a change of 4.1% among films, against a bar of 3.5% and 19% for predicting no change", "least_change_taken_as_resolved": "7%"}, "dielectric constant κ": {"bar": "missed, with an error in a change of 37% (45% among films), against a bar of 15% and 90% for predicting no change", "least_change_taken_as_resolved": "57%"}, "Tauc gap": {"bar": "missed, with an error in a change of 23%, against a bar of 9% and 39% for predicting no change", "least_change_taken_as_resolved": "26%"}, "mean bond length": {"bar": "missed, with an error in a change of 2.7% among films, against a bar of 2% and 22% for predicting no change", "least_change_taken_as_resolved": "4%"}, "mean coordination number": {"bar": "missed, with an error in a change of 13% (15% among films), against a bar of 10% and 69% for predicting no change", "least_change_taken_as_resolved": "17%"}}}, "atoms_in_the_cell": {"Al": 28, "Nb": 4, "O": 64, "Zr": 6}, "density_g_per_cm3": 3.894, "youngs_modulus_gpa": 137.347, "mean_coordination": 5.105, "mean_bond_length_angstrom": 1.898, "formation_energy_ev_per_atom": -3.256, "static_dielectric_constant": 12.612, "refractive_index": 1.861, "tauc_gap_ev": 4.391, "bulk_modulus_gpa": 118.334, "shear_modulus_gpa": 52.561, "electronic_dielectric_constant": 3.375, "hse06_gap_between_levels_at_gamma_ev": 4.746, "failures": [], "structure_from_the_learned_potential": {"cubic_cell_side_angstrom": 10.488, "positions_angstrom": {"Al": [[0.605, 3.322, 3.743], [9.619, 6.262, 2.939], [3.807, 4.84, 3.735], [3.468, 6.563, 6.288], [5.604, 8.458, 6.616], [5.407, 5.308, 1.045], [3.268, 2.226, 5.817], [6.81, 6.24, 3.499], [8.179, 8.232, 8.659], [4.701, 4.64, 8.669], [9.408, 9.913, 10.314], [4.083, 1.33, 0.284], [2.394, 2.502, 9.015], [10.353, 0.159, 2.964], [8.433, 4.331, 1.32], [5.125, 8.281, 1.84], [2.782, 3.422, 1.644], [1.672, 5.34, 8.514], [3.639, 7.357, 10.273], [4.787, 10.409, 4.264], [6.003, 0.756, 6.994], [6.06, 9.699, 9.549], [0.5, 6.063, 5.782], [8.569, 4.184, 4.622], [8.076, 6.903, 5.703], [8.707, 0.769, 7.666], [8.231, 1.589, 4.83], [2.42, 0.834, 3.092]], "Nb": [[7.03, 0.496, 2.089], [10.461, 9.077, 6.084], [0.303, 2.538, 6.789], [2.957, 9.957, 8.15]], "O": [[9.623, 0.787, 9.259], [8.101, 6.512, 8.469], [10.417, 4.583, 6.784], [6.712, 4.185, 0.818], [5.971, 6.689, 2.028], [3.964, 3.638, 5.002], [10.277, 0.751, 6.544], [7.765, 9.316, 10.099], [9.887, 3.388, 1.884], [8.54, 0.764, 3.28], [9.671, 7.205, 6.348], [3.382, 1.687, 1.863], [7.887, 5.141, 5.982], [6.514, 8.665, 8.089], [3.33, 0.881, 4.59], [2.165, 6.353, 9.911], [7.009, 0.971, 8.528], [1.606, 9.485, 6.903], [5.597, 5.212, 4.221], [8.035, 4.883, 3.06], [8.725, 3.619, 9.974], [0.875, 1.632, 3.164], [1.89, 6.14, 6.949], [4.25, 9.07, 3.265], [9.638, 2.755, 4.785], [4.159, 4.494, 1.961], [1.607, 9.773, 2.88], [0.65, 2.755, 8.677], [9.197, 5.959, 1.18], [5.439, 10.016, 5.793], [8.879, 2.663, 7.394], [5.784, 1.047, 3.303], [8.366, 7.119, 3.914], [3.424, 7.407, 1.576], [4.67, 5.458, 7.033], [2.063, 4.104, 3.072], [5.681, 0.62, 0.354], [5.039, 8.556, 0.052], [2.954, 4.112, 8.487], [10.041, 8.353, 9.796], [10.138, 0.203, 1.201], [3.262, 6.396, 4.483], [4.789, 10.424, 8.257], [0.023, 5.405, 9.187], [7.938, 1.671, 0.811], [6.466, 7.451, 5.519], [7.186, 2.997, 4.772], [7.637, 0.702, 6.17], [3.908, 8.143, 6.928], [4.744, 5.859, 9.98], [4.622, 2.844, 9.958], [9.989, 9.708, 4.458], [2.765, 0.842, 9.707], [2.475, 1.59, 7.343], [2.712, 8.724, 9.412], [1.555, 2.952, 5.396], [9.029, 9.33, 7.477], [6.408, 3.972, 8.281], [5.028, 2.162, 6.564], [1.08, 7.665, 4.968], [6.692, 9.212, 2.156], [0.633, 7.103, 2.265], [1.759, 3.043, 0.283], [10.306, 5.163, 4.254]], "Zr": [[10.221, 2.273, 0.178], [5.805, 4.009, 5.918], [8.784, 4.713, 8.139], [2.3, 7.892, 3.253], [0.292, 6.785, 0.18], [6.718, 2.553, 9.864]]}}, "structure_relaxed_by_dft": {"cubic_cell_side_angstrom": 10.479, "positions_angstrom": {"Al": [[0.582, 3.332, 3.686], [9.607, 6.263, 2.93], [3.805, 4.833, 3.723], [3.464, 6.562, 6.278], [5.593, 8.451, 6.626], [5.408, 5.31, 1.036], [3.264, 2.223, 5.807], [6.803, 6.234, 3.494], [8.176, 8.218, 8.661], [4.7, 4.645, 8.65], [9.41, 9.895, 10.295], [4.079, 1.313, 0.288], [2.389, 2.498, 9.006], [10.345, 0.153, 2.96], [8.433, 4.326, 1.32], [5.122, 8.275, 1.842], [2.793, 3.422, 1.635], [1.657, 5.316, 8.493], [3.634, 7.354, 10.262], [4.79, 10.401, 4.263], [5.991, 0.759, 7.0], [6.056, 9.694, 9.55], [0.501, 6.065, 5.773], [8.564, 4.183, 4.618], [8.06, 6.906, 5.714], [8.698, 0.77, 7.655], [8.238, 1.588, 4.839], [2.419, 0.827, 3.085]], "Nb": [[7.037, 0.492, 2.091], [10.441, 9.08, 6.079], [0.318, 2.537, 6.762], [2.955, 9.938, 8.153]], "O": [[9.618, 0.789, 9.25], [8.086, 6.503, 8.438], [10.422, 4.583, 6.782], [6.714, 4.189, 0.812], [5.968, 6.685, 2.022], [3.96, 3.633, 4.992], [10.255, 0.744, 6.519], [7.761, 9.319, 10.094], [9.901, 3.399, 1.908], [8.546, 0.781, 3.284], [9.663, 7.206, 6.34], [3.378, 1.683, 1.862], [7.885, 5.141, 5.975], [6.509, 8.655, 8.092], [3.325, 0.874, 4.586], [2.174, 6.339, 9.875], [7.007, 0.969, 8.528], [1.583, 9.465, 6.931], [5.589, 5.207, 4.214], [8.027, 4.877, 3.055], [8.73, 3.611, 9.977], [0.876, 1.627, 3.154], [1.89, 6.128, 6.935], [4.248, 9.068, 3.258], [9.638, 2.762, 4.778], [4.17, 4.488, 1.953], [1.606, 9.763, 2.865], [0.644, 2.753, 8.665], [9.19, 5.954, 1.171], [5.413, 10.009, 5.807], [8.867, 2.658, 7.374], [5.79, 1.045, 3.305], [8.355, 7.109, 3.919], [3.415, 7.387, 1.574], [4.667, 5.465, 7.023], [2.068, 4.107, 3.06], [5.684, 0.616, 0.366], [5.031, 8.556, 0.059], [2.958, 4.102, 8.466], [10.014, 8.328, 9.768], [10.112, 0.189, 1.202], [3.26, 6.386, 4.48], [4.789, 10.421, 8.275], [0.018, 5.397, 9.183], [7.934, 1.694, 0.826], [6.447, 7.448, 5.52], [7.186, 2.991, 4.775], [7.615, 0.695, 6.164], [3.893, 8.143, 6.94], [4.746, 5.861, 9.964], [4.613, 2.834, 9.963], [9.971, 9.687, 4.436], [2.755, 0.839, 9.702], [2.46, 1.586, 7.331], [2.692, 8.728, 9.437], [1.558, 2.937, 5.369], [9.009, 9.324, 7.474], [6.398, 3.963, 8.278], [5.01, 2.163, 6.567], [1.088, 7.676, 4.977], [6.695, 9.197, 2.159], [0.627, 7.102, 2.268], [1.762, 3.043, 0.28], [10.297, 5.166, 4.249]], "Zr": [[10.218, 2.268, 0.179], [5.797, 4.004, 5.902], [8.778, 4.699, 8.133], [2.298, 7.882, 3.253], [0.309, 6.779, 0.18], [6.702, 2.554, 9.862]]}}, "run_times": ["melt and quench on the learned potential PET-MAD-S 1.6 (with VASP's single points, to correct its pressure), 6 runs (96 to 102 atoms): 5,829 to 11,498 s each on 4 vCPUs (AMD EPYC, Intel Xeon).", "r²SCAN+rVV10 relaxation in VASP, 6 runs (96 to 102 atoms): 209 to 369 s each on 16 vCPUs (AMD EPYC, Intel Xeon).", "r²SCAN response to a field in VASP, 4 runs (96 to 102 atoms): 649 to 1,928 s each on 16 vCPUs (AMD EPYC, Intel Xeon).", "r²SCAN+rVV10 force constants in VASP, 4 runs (96 to 102 atoms): 401 to 629 s each on 16 vCPUs (AMD EPYC, Intel Xeon).", "r²SCAN+rVV10 elastic constants in VASP, 6 runs (96 to 102 atoms): 718 to 1,070 s each on 16 vCPUs (AMD EPYC, Intel Xeon).", "HSE06 levels in VASP, 4 runs (96 to 102 atoms): 94 to 204 s each on 16 vCPUs (AMD EPYC, Intel Xeon).", "r²SCAN optical spectrum in VASP, 4 runs (96 to 102 atoms): 454 to 667 s each on 16 vCPUs (AMD EPYC)."]}